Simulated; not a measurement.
{"formula": "LuAl2", "space_group": "Fd-3m", "property": "surface energy and work function", "of": {"face": "(1 1 0)", "terminations": ["LuAl, with Al at 1.36 Å beneath it as cut", "Al, with LuAl at 1.36 Å beneath it as cut"]}, "method": {"name": "r²SCAN on a slab", "program": "dft", "known_error": "In our r²SCAN tests, work functions were 0.2 eV too low on average and up to 0.7 (37 faces of 16 crystals), and five elements' mean surface energies within 21% of measurement; compounds' are untested."}, "notes": ["The surface stress is rough: in our test on one face of a metal, it went from 0.8 to 1.9 N/m with the mesh and the thickness.", "The cut breaks 33.4 Lu–Al (3.19 Å), 14.3 Al–Al (2.72 Å) and 4.8 Lu–Lu (3.34 Å) bonds per nm², for the two new faces together.", "The slab's two sides differ, so its energy and stress are their means, and any pair of numbers is in the order of the terminations.", "The slab is bare and stoichiometric. A learned potential (PET-OMat) chose its cut and starting positions, from which r²SCAN relaxed it, with its middle held. A reconstruction may have been missed, and no other thickness was tried."], "caution": "The crystal's structure or ground state is in some doubt; see the notes after the results.", "structure": {"origin_choice": 2, "cell": {"a": 7.703}, "sites": [["Lu", "8a", 0.125, 0.125, 0.125], ["Al", "16d", 0.5, 0.5, 0.5]], "relaxed_in": "r²SCAN", "starting_structure": "a calculated one from the Materials Project", "slab": {"atoms": 30, "thickness_A": 13.6, "surface_cell": {"a": 5.45, "b": 7.7, "gamma": 90.0}}}, "values": {"mean_surface_energy_J_per_m2": 1.58, "work_function_eV": [3.52, 4.39], "mean_tensile_surface_stress_averaged_over_directions_N_per_m": 0.9, "outer_atoms_move_out_from_slab_middle_A": [{"Lu": -0.13, "Al": -0.05}, {"Al": -0.1}]}, "ground_state": {"method": "r²SCAN", "program": "dft", "energy_above_hull_meV_per_atom": 0, "magnetic_order": "none"}, "notes_on_the_results": {"notes": ["Another cut of this face gives 1.51 J/m².", "The remaining notes are on the crystal's structure and ground state.", "Learned potentials relaxed some other structures of this formula and put them higher, and DFT didn't calculate them, so one may still be lower."]}, "run_times": {"this_property": ["The learned potential PET-OMat, first guess at the structure, which DFT may not use (6 atoms): 8 s on 4 vCPUs (Intel Xeon).", "The learned potential PET-OMat, screening and relaxations of candidate slabs, 3 runs (at most 112 atoms): from 35 s (1 face) to 2.0 min (7 faces) on 16 vCPUs (AMD EPYC), summing to 3.3 min.", "r²SCAN relaxation in a fixed cell, 6 runs (cell with vacuum): from 20 s (24 atoms, 49 k-points, 4 steps) to 87 s (48 atoms, 28 k-points, 5 steps) on 16 vCPUs (AMD EPYC), summing to 4.4 min.", "r²SCAN single point, 8 runs: from 18 s (24 atoms, 100 k-points, cell with vacuum) to 1.8 min (48 atoms, 60 k-points, cell with vacuum) on 16 vCPUs, summing to 6.3 min.", "r²SCAN single point, 3 runs (6 atoms): from 29 s (1,500 k-points) to 41 s (1,920 k-points) on 4 vCPUs (AMD EPYC), summing to 1.7 min.", "Together these used 3.8 vCPU-hours.", "These runs were for 6 cuts of its faces together."]}}